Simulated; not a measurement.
{"formula": "CaPd2P2", "space_group": "I4/mmm", "property": "core-level shift in X-ray photoemission", "of": {"line": "Ca 2p", "reference": "calcium, in space group 225"}, "method": {"name": "r²SCAN without spin–orbit coupling, with a core electron lifted to the Fermi level on one atom in a supercell of 40 atoms, and the valence electrons relaxed (ΔSCF). Our own script subtracts the reference crystal's result", "program": "VASP 6.6.1", "known_error": "In our tests on 43 lines of metals it missed the measured shifts by 0.3 eV on average, and Pd's and Pt's in intermetallics were about 0.6 too high."}, "notes": ["A positive shift is a higher binding energy than the reference's. The initial-state part is from the level's depth in the ground state, and the screening part is positive where the hole is screened less well than in the reference. Satellites, vibrations and surfaces are left out.", "The level's depth is from the crystal's own cell, and the screening part from two runs of the supercell with the same settings, with the hole and without. There the hole's atom is a species of its own, and the others may have softer PAW files.", "The reference was calculated at its measured structure."], "caution": "The crystal's structure or ground state is in some doubt; see the notes after the results.", "structure": {"cell": {"a": 4.143, "c": 9.705}, "sites": [["Ca", "2a", 0, 0, 0], ["Pd", "4d", 0, 0.5, 0.25], ["P", "4e", 0, 0, 0.3884]], "relaxed_in": "r²SCAN", "starting_structure": "a calculated one from the Materials Project"}, "values": {"binding_energy_from_the_fermi_level_eV": 345.52, "binding_energy_shift_eV": -0.68, "initial_state_part_eV": -1.25, "screening_part_eV": 0.57, "counted_from": "the Fermi level", "reference_counted_from": "the Fermi level"}, "ground_state": {"method": "r²SCAN", "program": "our DFT code", "energy_above_hull_meV_per_atom": 0, "magnetic_order": "none"}, "notes_on_the_results": {"notes": ["The remaining notes are on the crystal's structure and ground state.", "Learned potentials relaxed some other structures of this formula and put them higher, and DFT didn't calculate them, so one may still be lower."]}, "run_times": {"this_property": ["VASP, r²SCAN ground state with its core levels, 2 runs: 11 s (1 atom, 17×17×17 k-mesh) and 23 s (5 atoms, 1,125 k-points) on 16 vCPUs.", "VASP, r²SCAN ΔSCF core-level binding energy from a ground state and a core-hole run, 2 runs: 3.2 min (40 atoms, 32 k-points) and 15 min (27 atoms, 3×3×3 k-mesh) on 16 vCPUs (AMD EPYC).", "Together these used 5.1 vCPU-hours.", "Its runs, timed or not, include those on its reference."]}}